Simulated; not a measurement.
{"material": "Pm-3m MgPd(110) on Fm-3m ScB₁₂(110)", "family": "joints between two conductors", "design": {"substrate": "ScB12", "film": "MgPd", "fit": 1}, "method": "One abrupt interface between two stoichiometric slabs in vacuum, at 0 K, with the film strained to the substrate. Indices are on the axes of each space group's standard setting. Each crystal was relaxed beforehand in r²SCAN+rVV10 in VASP. The learned potential PET-MAD ranked its faces and endings, and with D3 chose the arrangement, and but for magnetic metals and some other magnets set the film's thinning and inner displacements and each slab's far face, which DFT holds as they are. r²SCAN+rVV10 in our DFT code (PAW, 480 eV, dipole correction) relaxed up to 6 Å on each side of the interface, and the same atoms of each slab alone, for up to three pairs of endings. The values are those of the pair with the highest work of separation less the cost of its two cuts, which is the potential's less what the bare slabs gain in DFT.", "check_against_measurements": {"summary": "The works were compared with published values for 30 pairs. The 6 pairs of solid elements, whose values rest on estimated surface energies, were 0.27 J/m² off (root mean square), but the 24 of a metal on a carbide, nitride or boride, mostly measured as liquid drops and then raised by 28% (the median by which the solid metals' calculated surface energies exceed their liquids' measured surface tensions), were 1.3 J/m² too high on average, and their differences hardly beat predicting none (1.15 against 1.26 J/m²). The work functions of 41 faces, nearly all of elements, were 0.31 eV off, and 0.11 eV too low on average. Works between other compounds, and the distance, are unchecked. About a fifth of the library was added after this comparison: most of its magnets, ordered alloys and semimetals, every crystal of over 24 atoms, and those with Pr, Nd or a noble gas.", "properties": {"work of separation": {"bar": "missed, with an error in a change of 1.18 J/m², against a bar of 0.45 and 1.44 for predicting no change", "least_change_taken_as_resolved": "1.45 J/m²"}, "contact potential": {"bar": "missed, with an error in a change of 0.41 eV, against a bar of 0.30 and 0.82 for predicting no change", "least_change_taken_as_resolved": "0.45 eV"}}}, "warnings": ["Nothing tests how far the two crystals would react in time, or whether this interface could be grown. Other faces, endings or oxygen contents can give very different values."], "caution": "Some of these results are doubtful; see the notes after them.", "substrate": {"formula": "ScB12", "space_group": "Fm-3m", "lattice_lengths_A": [7.398, 7.398, 7.398], "face": "(110)", "cells_in_the_ending": 1, "outer_planes_before_relaxing": "B₅, B₅ at 0.9 Å, ScB₂ at 1.8 Å, B₅ at 2.6 Å", "on_the_relaxed_bare_face": "each element's outermost atom lies at a depth of 0.0 Å for B and 2.0 Å for Sc", "bare_work_function_eV": 5.09}, "film": {"formula": "MgPd", "space_group": "Pm-3m", "lattice_lengths_A": [3.142, 3.142, 3.142], "face": "(110)", "cells_in_the_ending": 1, "outer_planes_before_relaxing": "MgPd, MgPd at 2.2 Å", "on_the_relaxed_bare_face": "each element's outermost atom lies at a depth of 0.0 Å for Mg and 0.3 Å for Pd", "note": "The lattice lengths are the unstrained crystal's, and the bare levels the strained film's.", "bare_work_function_eV": 4.15}, "fit": "8 cells of MgPd(110) on 3 of ScB₁₂(110), with [1-10] along [1-1-2], in 116.1 Å² and 252 atoms; the film is strained by +1.9% and +1.9% in the plane and −1.4% along its normal", "values": {"work_of_separation_J_per_m2": 2.84, "shortest_distance_across_A": 2.17, "contact_potential_eV": -0.95}, "standard_errors": {}, "definitions": {"work_of_separation_J_per_m2": "The energy to part the interface into two relaxed slabs, with the film still strained.", "shortest_distance_across_A": "The shortest distance between an atom of the substrate and one of the film.", "contact_potential_eV": "The film's work function less the substrate's, on the bare faces that join."}, "search": ["the learned potential PET-MAD, with D3's dispersion, relaxed 32 placings of 2 pairs of endings, and has a work of separation of 3.07 J/m² for this one", "ScB₁₂ ends, before relaxing and in one cell of its face, in B₅, B₅ at 0.9 Å, ScB₂ at 1.8 Å, B₅ at 2.6 Å", "MgPd ends, before relaxing and in one cell of its face, in MgPd, MgPd at 2.2 Å"], "other_endings": ["in the same DFT with ScB₁₂ ending in ScB₂, B₅ at 0.9 Å, B₅ at 1.7 Å, ScB₂ at 2.6 Å, which ranks 0.43 J/m² behind: contact potential +0.20 eV and work of separation 2.49 J/m², with a bare work function of 3.95 eV for ScB₁₂ and Pd–B nearest across (its joined cell's furthest atom, of Mg, moved 0.62 Å)"], "bonding": "shortest distance across 2.17 Å (Pd–B, the film's atom first); contacts within 1.17 times their covalent radii and 0.7 Å of both atoms' shortest: Pd–B 15.5 per nm² at 2.17–2.48 Å, Mg–B 13.8 per nm² at 2.30–2.56 Å", "structure": {"cell_A": [[5.231, 7.398, 0.0], [-10.463, 7.398, 0.0], [0.0, 0.0, 35.84]], "symbols": "Sc B B B B B B B B B B B B Sc B B B B B B B B B B B B Sc B B B B B B B B B B B B Sc B B B B B B B B B B B B Sc B B B B B B B B B B B B Sc B B B B B B B B B B B B Sc B B B B B B B B B B B B Sc B B B B B B B B B B B B Sc B B B B B B B B B B B B Sc B B B B B B B B B B B B Sc B B B B B B B B B B B B Sc B B B B B B B B B B B B Mg Pd Mg Pd Mg Pd Mg Pd Mg Pd Mg Pd Mg Pd Mg Pd Mg Pd Mg Pd Mg Pd Mg Pd Mg Pd Mg Pd Mg Pd Mg Pd Mg Pd Mg Pd Mg Pd Mg Pd Mg Pd Mg Pd Mg Pd Mg Pd Mg Pd Mg Pd Mg Pd Mg Pd Mg Pd Mg Pd Mg Pd Mg Pd Mg Pd Mg Pd Mg Pd Mg Pd Mg Pd Mg Pd Mg Pd Mg Pd Mg Pd Mg Pd Mg Pd Mg Pd Mg Pd Mg Pd Mg Pd Mg Pd", "substrate_atoms": 156, "positions_from_the_learned_potential_A": [[-5.05, 7.4, 6.97], [-3.18, 11.09, 6.97], [-1.57, 11.1, 7.06], [-2.88, 7.4, 7.65], [-0.73, 9.66, 7.41], [-4.31, 12.22, 7.53], [-5.96, 5.14, 7.41], [-4.32, 9.99, 7.52], [-1.61, 8.41, 8.23], [-3.39, 13.4, 8.42], [-6.84, 6.39, 8.23], [-3.39, 8.8, 8.42], [-5.55, 11.1, 8.34], [-2.65, 11.1, 9.47], [-0.73, 7.4, 9.33], [-4.24, 7.4, 9.29], [-5.36, 11.1, 10.06], [-3.46, 13.47, 10.17], [-1.71, 8.66, 10.09], [-3.46, 8.73, 10.17], [-6.94, 6.14, 10.09], [-4.36, 12.29, 10.96], [-0.88, 9.82, 10.99], [-4.36, 9.9, 10.96], [-6.12, 4.98, 10.99], [-2.64, 7.4, 10.99], [-5.13, 7.36, 11.68], [-3.6, 11.12, 12.08], [-1.86, 11.09, 11.89], [-2.54, 7.38, 12.7], [-1.0, 9.85, 12.77], [-4.59, 12.6, 12.57], [-6.25, 4.9, 12.8], [-4.52, 9.71, 12.7], [-1.83, 8.67, 13.7], [-8.88, 6.44, 13.33], [-7.2, 5.98, 13.76], [-3.64, 8.45, 13.51], [-4.88, 11.2, 13.58], [-2.43, 10.95, 14.49], [-0.83, 7.41, 14.59], [-4.43, 7.34, 14.71], [-5.89, 11.09, 16.06], [-3.54, 13.25, 14.98], [-1.76, 8.55, 15.55], [-3.53, 8.81, 15.24], [-7.1, 6.24, 15.57], [-4.53, 11.78, 15.25], [-0.66, 9.85, 16.11], [-4.43, 10.11, 15.97], [-6.03, 4.76, 16.19], [-3.15, 7.43, 16.18], [-10.28, 7.4, 6.97], [2.05, 3.7, 6.97], [-6.8, 11.1, 7.06], [-8.11, 7.4, 7.65], [-5.96, 9.66, 7.41], [0.92, 4.82, 7.53], [-5.96, 12.53, 7.41], [0.92, 2.59, 7.52], [-6.84, 8.41, 8.23], [1.84, 6.0, 8.42], [3.62, 6.39, 8.23], [-8.62, 8.8, 8.42], [-0.32, 3.7, 8.34], [2.58, 3.7, 9.47], [-5.96, 7.4, 9.33], [-9.47, 7.4, 9.29], [-0.13, 3.7, 10.06], [1.77, 6.07, 10.17], [-6.94, 8.66, 10.09], [-8.69, 8.73, 10.17], [3.52, 6.14, 10.09], [0.87, 4.9, 10.96], [-6.12, 9.82, 10.99], [0.88, 2.5, 10.96], [-6.12, 12.38, 10.99], [-7.87, 7.4, 10.99], [0.05, 0.08, 11.64], [1.67, 3.7, 11.95], [-7.08, 11.08, 11.85], [-7.57, 7.43, 12.74], [-6.23, 10.09, 13.0], [0.75, 5.07, 12.69], [-6.28, 12.13, 12.93], [0.74, 2.34, 12.68], [-7.14, 8.78, 13.9], [1.61, 6.36, 13.5], [3.32, 5.98, 13.83], [-8.83, 8.44, 13.43], [0.01, 3.71, 13.58], [2.34, 3.69, 14.28], [-6.17, 7.3, 14.47], [-9.67, 7.39, 14.55], [-0.13, 3.74, 15.27], [1.93, 5.97, 15.21], [-7.05, 8.2, 15.64], [-8.67, 8.76, 15.15], [3.62, 6.51, 15.53], [1.1, 4.67, 16.11], [-6.12, 9.46, 16.48], [1.04, 2.69, 16.01], [-5.77, 12.78, 16.25], [-8.6, 7.22, 16.06], [0.18, 7.4, 6.97], [-3.18, 3.7, 6.97], [-1.57, 3.7, 7.06], [2.35, 7.4, 7.65], [-0.73, 2.27, 7.41], [-4.31, 4.82, 7.53], [-0.73, 5.14, 7.41], [0.92, 9.99, 7.52], [3.62, 8.41, 8.23], [-3.39, 6.0, 8.42], [-1.61, 6.39, 8.23], [1.84, 8.8, 8.42], [-0.32, 11.1, 8.34], [-2.65, 3.7, 9.47], [4.51, 7.4, 9.33], [1.0, 7.4, 9.29], [-0.13, 11.1, 10.06], [-3.46, 6.07, 10.17], [-1.71, 1.26, 10.09], [1.77, 8.73, 10.17], [-1.71, 6.14, 10.09], [-4.36, 4.9, 10.96], [-0.88, 2.42, 10.99], [0.88, 9.9, 10.96], [-0.89, 4.98, 10.99], [2.59, 7.4, 10.99], [-0.07, 7.38, 11.76], [-3.58, 3.69, 12.01], [-1.85, 3.72, 11.85], [2.86, 7.37, 12.74], [-1.02, 2.52, 12.8], [-4.5, 5.08, 12.67], [-1.0, 4.92, 12.79], [0.73, 9.66, 12.64], [-1.92, 1.39, 13.74], [-3.61, 6.28, 13.53], [-1.82, 6.12, 13.72], [1.6, 8.39, 13.44], [-5.15, 3.67, 13.47], [-2.6, 3.79, 14.34], [4.33, 7.42, 14.27], [0.89, 7.41, 14.75], [-0.09, 11.08, 15.09], [-3.43, 5.95, 15.3], [3.6, 8.43, 15.48], [1.91, 8.87, 15.12], [-1.72, 6.32, 15.6], [-4.25, 4.57, 16.04], [-0.65, 2.29, 16.15], [1.05, 10.14, 15.94], [-0.61, 5.14, 16.2], [2.24, 7.48, 16.09], [-0.84, 11.62, 28.87], [-3.46, 10.69, 28.66], [-2.15, 9.77, 26.6], [-2.15, 12.54, 26.63], [-0.84, 11.62, 24.45], [-3.46, 10.69, 24.45], [-2.12, 9.77, 22.28], [-2.15, 12.55, 22.3], [-0.87, 11.68, 20.13], [-3.42, 10.71, 20.15], [-2.18, 9.85, 17.9], [-7.29, 5.26, 17.87], [-3.46, 7.92, 28.87], [-6.08, 7.0, 28.66], [-4.77, 6.07, 26.6], [-4.77, 8.84, 26.63], [-3.46, 7.92, 24.45], [-6.08, 6.99, 24.45], [-4.76, 6.07, 22.27], [-4.76, 8.87, 22.27], [-3.42, 7.92, 20.16], [-6.03, 7.05, 20.09], [-4.71, 6.15, 17.83], [-4.55, 8.77, 17.89], [-3.46, 13.47, 28.87], [-6.08, 12.54, 28.66], [-4.77, 11.62, 26.6], [-4.77, 14.39, 26.63], [-3.46, 13.47, 24.45], [-6.08, 12.54, 24.45], [-4.77, 11.63, 22.27], [-4.77, 14.4, 22.28], [-3.43, 13.48, 20.11], [-6.06, 12.57, 20.1], [-4.68, 11.55, 18.05], [-4.61, 14.16, 17.83], [-6.08, 9.77, 28.87], [-8.69, 8.84, 28.66], [-7.38, 7.92, 26.6], [-7.38, 10.69, 26.63], [-6.08, 9.77, 24.45], [-8.69, 8.84, 24.45], [-7.34, 7.91, 22.3], [-7.37, 10.69, 22.26], [-6.06, 9.79, 20.02], [-8.64, 8.81, 20.2], [-7.36, 8.05, 17.99], [-7.72, 10.93, 17.34], [4.39, 7.92, 28.87], [1.77, 7.0, 28.66], [3.08, 6.07, 26.6], [3.08, 8.84, 26.63], [4.39, 7.92, 24.45], [1.77, 6.99, 24.45], [3.07, 6.08, 22.26], [3.06, 8.85, 22.26], [4.38, 7.9, 20.07], [1.75, 7.02, 20.08], [3.03, 6.08, 17.92], [3.18, 8.77, 17.79], [1.77, 4.22, 28.87], [-0.85, 3.3, 28.66], [0.46, 2.37, 26.6], [0.46, 5.14, 26.63], [1.77, 4.22, 24.45], [-0.84, 3.29, 24.45], [0.45, 2.38, 22.27], [0.48, 5.13, 22.26], [1.82, 4.2, 20.07], [-0.93, 3.32, 20.13], [0.49, 2.3, 18.2], [0.34, 5.31, 18.11], [1.77, 9.77, 28.87], [-0.85, 8.84, 28.66], [0.46, 7.92, 26.6], [0.46, 10.69, 26.63], [1.77, 9.77, 24.45], [-0.84, 8.84, 24.45], [0.47, 7.93, 22.27], [0.48, 10.69, 22.26], [1.77, 9.75, 20.02], [-0.79, 8.88, 20.05], [0.41, 8.02, 17.58], [0.36, 10.81, 17.95], [-0.84, 6.07, 28.87], [-3.46, 5.15, 28.66], [-2.15, 4.22, 26.6], [-2.15, 6.99, 26.63], [-0.84, 6.07, 24.45], [-3.46, 5.14, 24.45], [-2.17, 4.22, 22.29], [-2.17, 7.01, 22.32], [-0.89, 6.11, 20.23], [-3.47, 5.11, 20.07], [-2.23, 4.12, 17.75], [-2.11, 7.01, 18.05]], "relaxed_positions_A": [[-5.05, 7.4, 6.97], [-3.18, 11.09, 6.97], [-1.57, 11.1, 7.06], [-2.88, 7.4, 7.65], [-0.73, 9.66, 7.41], [-4.31, 12.22, 7.53], [-5.96, 5.14, 7.41], [-4.32, 9.99, 7.52], [-1.61, 8.41, 8.23], [-3.39, 13.4, 8.42], [-6.84, 6.39, 8.23], [-3.39, 8.8, 8.42], [-5.55, 11.1, 8.34], [-2.65, 11.1, 9.47], [-0.73, 7.4, 9.33], [-4.24, 7.4, 9.29], [-5.36, 11.1, 10.06], [-3.46, 13.47, 10.17], [-1.71, 8.66, 10.09], [-3.46, 8.73, 10.17], [-6.94, 6.14, 10.09], [-4.36, 12.29, 10.96], [-0.88, 9.82, 10.99], [-4.36, 9.9, 10.96], [-6.12, 4.98, 10.99], [-2.64, 7.4, 10.99], [-5.15, 7.32, 11.76], [-3.58, 11.12, 12.1], [-1.82, 11.07, 11.97], [-2.62, 7.37, 12.7], [-0.97, 9.74, 12.76], [-4.55, 12.59, 12.59], [-6.21, 4.98, 12.77], [-4.47, 9.72, 12.73], [-1.78, 8.56, 13.69], [-8.86, 6.43, 13.37], [-7.15, 6.04, 13.72], [-3.61, 8.5, 13.56], [-4.88, 11.21, 13.6], [-2.49, 10.95, 14.43], [-0.82, 7.4, 14.79], [-4.41, 7.33, 14.73], [-5.86, 11.09, 16.16], [-3.58, 13.26, 15.04], [-1.79, 8.64, 15.54], [-3.57, 8.79, 15.32], [-7.09, 6.21, 15.55], [-4.54, 11.75, 15.29], [-0.7, 9.87, 16.17], [-4.47, 10.06, 16.08], [-6.07, 4.85, 16.2], [-3.01, 7.4, 16.23], [-10.28, 7.4, 6.97], [2.05, 3.7, 6.97], [-6.8, 11.1, 7.06], [-8.11, 7.4, 7.65], [-5.96, 9.66, 7.41], [0.92, 4.82, 7.53], [-5.96, 12.53, 7.41], [0.92, 2.59, 7.52], [-6.84, 8.41, 8.23], [1.84, 6.0, 8.42], [3.62, 6.39, 8.23], [-8.62, 8.8, 8.42], [-0.32, 3.7, 8.34], [2.58, 3.7, 9.47], [-5.96, 7.4, 9.33], [-9.47, 7.4, 9.29], [-0.13, 3.7, 10.06], [1.77, 6.07, 10.17], [-6.94, 8.66, 10.09], [-8.69, 8.73, 10.17], [3.52, 6.14, 10.09], [0.87, 4.9, 10.96], [-6.12, 9.82, 10.99], [0.88, 2.5, 10.96], [-6.12, 12.38, 10.99], [-7.87, 7.4, 10.99], [0.04, 0.1, 11.69], [1.68, 3.7, 11.96], [-7.08, 11.08, 11.88], [-7.61, 7.46, 12.73], [-6.21, 10.07, 13.0], [0.79, 5.08, 12.71], [-6.26, 12.15, 12.94], [0.75, 2.35, 12.69], [-7.13, 8.77, 13.9], [1.62, 6.36, 13.54], [3.33, 5.99, 13.86], [-8.83, 8.47, 13.47], [-0.0, 3.73, 13.56], [2.36, 3.68, 14.33], [-6.14, 7.31, 14.52], [-9.66, 7.39, 14.59], [-0.09, 3.72, 15.24], [1.94, 5.98, 15.26], [-7.04, 8.22, 15.66], [-8.67, 8.76, 15.19], [3.63, 6.48, 15.57], [1.09, 4.64, 16.14], [-6.15, 9.47, 16.52], [1.03, 2.7, 16.05], [-5.71, 12.8, 16.32], [-8.57, 7.23, 16.11], [0.18, 7.4, 6.97], [-3.18, 3.7, 6.97], [-1.57, 3.7, 7.06], [2.35, 7.4, 7.65], [-0.73, 2.27, 7.41], [-4.31, 4.82, 7.53], [-0.73, 5.14, 7.41], [0.92, 9.99, 7.52], [3.62, 8.41, 8.23], [-3.39, 6.0, 8.42], [-1.61, 6.39, 8.23], [1.84, 8.8, 8.42], [-0.32, 11.1, 8.34], [-2.65, 3.7, 9.47], [4.51, 7.4, 9.33], [1.0, 7.4, 9.29], [-0.13, 11.1, 10.06], [-3.46, 6.07, 10.17], [-1.71, 1.26, 10.09], [1.77, 8.73, 10.17], [-1.71, 6.14, 10.09], [-4.36, 4.9, 10.96], [-0.88, 2.42, 10.99], [0.88, 9.9, 10.96], [-0.89, 4.98, 10.99], [2.59, 7.4, 10.99], [-0.06, 7.38, 11.76], [-3.54, 3.68, 12.0], [-1.83, 3.73, 11.89], [2.84, 7.36, 12.77], [-1.02, 2.49, 12.79], [-4.45, 5.02, 12.73], [-0.95, 5.01, 12.77], [0.76, 9.67, 12.67], [-1.91, 1.38, 13.75], [-3.57, 6.2, 13.59], [-1.75, 6.21, 13.68], [1.6, 8.39, 13.48], [-5.27, 3.66, 13.49], [-2.51, 3.82, 14.4], [4.34, 7.43, 14.34], [0.91, 7.41, 14.84], [-0.17, 11.1, 15.12], [-3.48, 5.95, 15.38], [3.6, 8.48, 15.51], [1.9, 8.89, 15.15], [-1.75, 6.16, 15.58], [-4.31, 4.58, 16.08], [-0.65, 2.33, 16.2], [1.02, 10.18, 15.94], [-0.65, 5.02, 16.21], [2.26, 7.5, 16.15], [-0.83, 11.6, 28.98], [-3.45, 10.67, 28.78], [-2.14, 9.74, 26.71], [-2.14, 12.52, 26.75], [-0.83, 11.59, 24.56], [-3.45, 10.67, 24.56], [-2.11, 9.74, 22.39], [-2.13, 12.53, 22.41], [-0.84, 11.62, 20.24], [-3.41, 10.67, 20.25], [-2.2, 9.73, 17.98], [-7.24, 5.12, 18.04], [-3.45, 7.9, 28.98], [-6.07, 6.97, 28.78], [-4.76, 6.05, 26.71], [-4.76, 8.82, 26.75], [-3.45, 7.89, 24.56], [-6.07, 6.97, 24.56], [-4.75, 6.04, 22.38], [-4.75, 8.84, 22.39], [-3.43, 7.89, 20.25], [-6.02, 6.99, 20.19], [-4.7, 6.13, 17.92], [-4.65, 8.81, 18.04], [-3.45, 13.45, 28.98], [-6.07, 12.52, 28.78], [-4.76, 11.59, 26.71], [-4.76, 14.37, 26.75], [-3.45, 13.44, 24.56], [-6.07, 12.52, 24.56], [-4.76, 11.61, 22.38], [-4.75, 14.39, 22.39], [-3.42, 13.46, 20.22], [-6.05, 12.56, 20.21], [-4.65, 11.57, 18.14], [-4.57, 14.15, 17.93], [-6.07, 9.75, 28.98], [-8.68, 8.82, 28.78], [-7.37, 7.9, 26.71], [-7.37, 10.67, 26.75], [-6.07, 9.74, 24.56], [-8.68, 8.82, 24.56], [-7.34, 7.89, 22.4], [-7.37, 10.67, 22.36], [-6.06, 9.78, 20.14], [-8.64, 8.79, 20.28], [-7.34, 7.99, 18.07], [-7.73, 10.9, 17.43], [4.4, 7.9, 28.98], [1.78, 6.97, 28.78], [3.09, 6.05, 26.71], [3.09, 8.82, 26.75], [4.4, 7.89, 24.56], [1.78, 6.97, 24.56], [3.08, 6.06, 22.36], [3.07, 8.83, 22.36], [4.4, 7.87, 20.17], [1.74, 6.99, 20.14], [3.06, 6.06, 17.98], [3.17, 8.76, 17.93], [1.78, 4.2, 28.98], [-0.83, 3.27, 28.78], [0.47, 2.35, 26.71], [0.47, 5.12, 26.75], [1.78, 4.19, 24.56], [-0.83, 3.27, 24.56], [0.46, 2.36, 22.36], [0.49, 5.1, 22.37], [1.82, 4.18, 20.13], [-0.92, 3.29, 20.21], [0.49, 2.24, 18.24], [0.32, 5.27, 18.14], [1.78, 9.75, 28.98], [-0.83, 8.82, 28.78], [0.47, 7.9, 26.71], [0.47, 10.67, 26.75], [1.78, 9.74, 24.56], [-0.83, 8.82, 24.56], [0.48, 7.9, 22.37], [0.49, 10.66, 22.38], [1.77, 9.72, 20.1], [-0.79, 8.83, 20.16], [0.42, 8.0, 17.72], [0.33, 10.76, 18.01], [-0.83, 6.05, 28.98], [-3.45, 5.12, 28.78], [-2.14, 4.2, 26.71], [-2.14, 6.97, 26.75], [-0.83, 6.04, 24.56], [-3.45, 5.12, 24.56], [-2.15, 4.2, 22.39], [-2.16, 6.98, 22.42], [-0.86, 6.06, 20.32], [-3.46, 5.07, 20.18], [-2.25, 4.11, 17.87], [-2.14, 6.97, 18.17]], "largest_force_eV_per_A": 0.079}, "notes_on_the_results": {"warnings": ["ScB₁₂ has few states at its Fermi level, which its faces, strain or doping can therefore move, and it's calculated without spin–orbit coupling."]}, "run_times": ["structure search with the learned potential PET-MAD and D3 (252 atoms): 621 s on 16 vCPUs (Intel Xeon).", "r²SCAN+rVV10 relaxation of a slab in our DFT code, 5 runs (96 to 252 atoms): 120 to 929 s each on 16 vCPUs (AMD EPYC).", "r²SCAN+rVV10 single point of a slab in our DFT code, 2 runs (252 atoms): 549 to 619 s each on 60 vCPUs (AMD EPYC).", "r²SCAN+rVV10 single point of a slab in our DFT code, 3 runs (96 to 156 atoms): 134 to 360 s each on 16 vCPUs (AMD EPYC)."]}